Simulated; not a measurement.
{"formula": "Sc3HfZr4N8", "space_group": "R-3m", "property": "relaxed structure and formation energy", "method": {"name": "r²SCAN", "program": "dft", "known_error": "On compounds other than oxides and halides in our tests, it missed measured formation enthalpies by 0.06 eV per atom and volumes by 1.6% on average. Its competing phases and elements may have used any of our builds. Put on one zero, their energies agreed within 0.13 meV per atom in nine of ten, but about one magnetic run in fifty ended in another state."}, "notes": ["A learned potential took the relaxation's first steps, and DFT finished it. No distortion of lower symmetry was looked for, except any that an order of spins or orbitals brings, so the crystal may be unstable against one.", "The values with spin–orbit coupling rest on a further run, with no atom moved. All the others leave it out.", "The hull is built from a list of measured and predicted phases of these elements, in the same method. Most of those were relaxed by a learned potential and then loosely by DFT, which in a few left the potential's cell as it was.", "In our tests the cohesive energies of 22 transition metals missed by 0.4 eV per atom on average, and a compound carries its elements' errors in proportion.", "The states at the Fermi level are averaged over about 0.1 eV.", "A label such as Zr1 counts that element's sites, in the structure's order.", "The formation energy is relative to hcp Sc (ferromagnetic in r²SCAN, unlike the real metal; the moments lower that metal by about 40 meV per Sc atom), hcp Hf, ω-Zr (lower in r²SCAN than its usual form) and N₂ molecules.", "Our list of phases has no other structure of this formula, so none was compared."], "values": {"formation_energy_eV_per_atom": -2.061, "energy_above_hull_meV_per_atom": 10, "cohesive_energy_eV_per_atom": 7.03, "band_gap_eV": 0.0, "states_at_fermi_level_per_eV_per_atom": 0.24, "unenhanced_sommerfeld_coefficient_mJ_per_K2_per_mol_of_atoms": 0.55, "density_g_per_cm3": 7.0, "volume_Å3_per_atom": 11.73, "magnetic_order": "none", "formation_energy_with_spin_orbit_eV_per_atom": -2.061, "band_gap_with_spin_orbit_eV": 0.0, "states_at_fermi_level_with_spin_orbit_per_eV_per_atom": 0.24, "dimensions_of_bonding": 3, "is_polar": false, "nearest_neighbours_Å": {"Hf–N": 2.25, "Sc–N": 2.26, "Zr–N": 2.27}, "neighbours": {"Sc": "6 N (4 at 2.26 and 2 at 2.27 Å), 4 Sc at 3.21 Å, 2 Hf at 3.21 Å and 6 Zr at 3.22 Å [ScN₆ octahedron]", "Hf": "6 N at 2.25 Å, 6 Sc at 3.21 Å and 6 Zr at 3.22 Å [HfN₆ octahedron]", "Zr1": "6 N at 2.30 Å, 6 Zr at 3.21 Å and 6 Sc at 3.22 Å [ZrN₆ octahedron]", "Zr2": "6 N (2 at 2.27 and 4 at 2.28 Å), 6 Zr at 3.21 Å, 4 Sc at 3.22 Å and 2 Hf at 3.22 Å [ZrN₆ octahedron]", "N1": "3 Sc at 2.27 Å and 3 Zr at 2.27 Å", "N2": "1 Hf at 2.25 Å, 2 Sc at 2.26 Å and 3 Zr (2 at 2.28 and 1 at 2.30 Å)"}, "lowest_mixture_of_other_formulas": [{"formula": "ScZrN2", "space_group": "P4/mmm", "share_of_atoms": 0.75, "formation_energy_eV_per_atom": -2.106, "structure_is_from": "OQMD"}, {"formula": "HfZrN2", "space_group": "P6_3/mmc", "share_of_atoms": 0.25, "formation_energy_eV_per_atom": -1.97, "structure_is_from": "Alexandria"}], "energy_above_that_mixture_meV_per_atom": 10}, "structure": {"cell": {"a": 6.42, "c": 15.769}, "sites": [["Sc", "9d", 0.5, 0, 0.5], ["Hf", "3b", 0, 0, 0.5], ["Zr", "3a", 0, 0, 0], ["Zr", "9e", 0.5, 0, 0], ["N", "6c", 0, 0, 0.2498], ["N", "18h", 0.1655, 0.8345, 0.5818]], "relaxed_in": "r²SCAN", "before_relaxation": {"source": "a calculated one from the Alexandria database", "space_group": "R-3m", "cell": {"a": 6.449, "c": 15.876}, "sites": [["Sc", "9d", 0.5, 0, 0.5], ["Hf", "3b", 0, 0, 0.5], ["Zr", "3a", 0, 0, 0], ["Zr", "9e", 0.5, 0, 0], ["N", "6c", 0, 0, 0.2492], ["N", "18h", 0.1653, 0.8347, 0.5811]]}}, "notes_on_the_results": {"notes": ["Through its 6 N, Sc shares edges with 4 Sc, 2 Hf and 6 Zr, and corners with 6 Zr. Through its 6 N, Hf shares edges with 6 Sc and 6 Zr, and corners with 6 Zr. Through its 6 N, Zr1 shares edges with 6 Sc and 6 Zr, and corners with 6 Hf. Through its 6 N, Zr2 shares edges with 4 Sc, 2 Hf and 6 Zr, and corners with 6 Sc.", "No lower state came from starting with parallel spins."]}, "run_times": {"relaxation_and_ground_state": ["The learned potential PET-MAD, first guess at the structure, which DFT may not use (16 atoms): 10 s on 4 vCPUs (AMD EPYC).", "r²SCAN single point, 4 runs (16 atoms): from 12 s (6×6×6 k-mesh, light settings) to 19 s (6×6×6 k-mesh, spin-polarised, light settings) on 4 vCPUs (AMD EPYC), summing to 63 s.", "r²SCAN single point (16 atoms, 11×11×11 k-mesh): 17 s on 16 vCPUs (AMD EPYC).", "r²SCAN relaxation (16 atoms, 6×6×6 k-mesh, 5 steps): 10 s on 16 vCPUs (AMD EPYC).", "r²SCAN single point with band energies (16 atoms, 6×6×6 k-mesh, bands at 116 k-points): 12 s on 16 vCPUs (AMD EPYC).", "r²SCAN single point with density of states (16 atoms, 100 k-points, 800-point k-mesh for the density of states): 10 s on 16 vCPUs (AMD EPYC).", "r²SCAN+SOC single point with density of states (16 atoms, 100 k-points, 800-point k-mesh for the density of states): 27 s on 16 vCPUs (AMD EPYC).", "Together these used 25 vCPU-minutes."]}}